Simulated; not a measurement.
{"step": "C6H6* → cyclo[CCHCHCHCHCH]* + H*", "abbreviations": {"C6H6": "benzene, C6H6"}, "face": "Mo(321)", "about": "Part of a network of reactions for the thermal atomic layer deposition of Mo on itself. The slab was cut from the crystal at rev-vdW-DF2's lattice (a = 3.149 Å), and is 8.2 Å thick, with its lowest 45% of atoms held. It has narrow (110) terraces, between close-packed steps. In rev-vdW-DF2's tests of this slab with Cl, CO and an adatom, a finer k-mesh than the energies' moved an energy of adsorption by up to 0.02 eV (0.9%), a wider cell (where the site was the same) by 0.010 eV (0.5%), and more held layers by 0.007 eV (0.4%), where the percentages are of those energies' mean size.", "method": "Plane-wave PAW DFT in our DFT code. rev-vdW-DF2 made the structures and vibrations, from starts that learned potentials proposed, and r²SCAN+rVV10, optB88-vdW and RPBE are single points on those structures. optB88-vdW is close kin to rev-vdW-DF2, so their agreement shows little, and RPBE has no dispersion, so it binds large fragments too weakly. A star marks what is adsorbed. Each fragment is alone in its cell on a clean face, where a film that grows is crowded and rough. Energies are electronic, with no zero-point energy unless they say so. The slab is Mo66, with its lowest 30 atoms held, in a cell of 1.11 nm² by 25 Å, with a dipole correction. Its k-mesh is 2×2 shifted for structures and 3×3 for energies, which are extrapolated from a Gaussian smearing of 0.2 eV. Each energy had a search for lower electronic states. rev-vdW-DF2's also tested for a magnet, and the other methods have spin only where it found one. Wavenumbers are with the slab held still, so by the reduced mass the stretch of a bond to one of its atoms is too low, by up to about half where that atom is much the lighter. Reactants and products are each at their lowest found, and apart, from runs that aren't among those timed here. Free molecules and solids were relaxed in rev-vdW-DF2 too, in cells and meshes of their own, and each method has one cutoff for them and the slab. Atoms count as bonded within 1.22 times the sum of their covalent radii plus 0.1 Å, and hollows of different stacking aren't told apart.", "search": "The learned potential PET-MAD began 18 scans and 40 guesses with the bonds half made, and refined the lowest, which it also tried at 24 other places. Another learned potential climbed from 32 copies of the lowest tops. DFT tried 4 of the lowest paths, and a lower one may exist. Moves between sites and conformers are taken to be faster than the step. One calculator jumped between all these structures, which is the likely cause of any warning on its trajectory's energy.", "known_errors": ["Against 15 barriers of small molecules on Ru, Rh, Ir and NiAl, derived from measurements (three are those of functionals that match molecular beams, one of them RPBE), the mean absolute error was 0.41 eV (46% of the mean size) in rev-vdW-DF2, 0.50 (55%) in r²SCAN+rVV10, 0.35 (39%) in optB88-vdW and 0.16 (18%) in RPBE. On average rev-vdW-DF2 put the 7 from the gas 0.56 eV (77%) too low, the 5 splittings on the surface 0.29 eV (31%) too low and the 3 recombinations 0.28 eV (22%) too high. In rev-vdW-DF2, 29 differences between them of over 0.2 eV (0.87 on average) were 58% off, and 86% had the right sign. So rev-vdW-DF2 missed our pass mark (0.2 eV and 25%, with differences under 50% off and 85% right in sign). RPBE met it. Trends between faces are barely tested. No measured case had a halogen, a precursor or a large ligand, or was on Mo or a silicide.", "A random 162 steps were searched again on PET-MAD alone, about three times as hard and from another seed. In rev-vdW-DF2 its top was over 0.1 eV lower (about 14% of a typical barrier) in 24, and that much higher in 11. Only 10 of the lower ones were converged saddles that lead to the products, and those were at most 0.5 eV lower.", "As a test of the program alone, VASP made r²SCAN+rVV10 single points on the same structures for 1099 steps of smaller fragments without spin. Its barriers differed from our DFT code's by a mean 0.004 eV (0.6% of their mean size), and by at most 0.03."], "outcome": "The top is a saddle that was converged on DFT's forces, with a negative curvature along its mode. DFT relaxations from its two sides gave the structures before and after it. Those could stop at 0.05 eV/Å, so either may be a shelf and no true minimum.", "top_above_the_reactants_eV": {"rev-vdW-DF2": 0.84, "r²SCAN+rVV10": 0.9, "optB88-vdW": 0.93, "RPBE": 1.07, "range": "0.23 eV, 25% of their mean size (0.09 eV without RPBE)"}, "top_above_the_free_molecule_eV": {"rev-vdW-DF2": -1.63, "r²SCAN+rVV10": -1.92, "optB88-vdW": -1.33, "RPBE": 0.11, "range": "2.03 eV, 163% of their mean size (0.59 eV without RPBE)", "signs": "differ, but only by RPBE's"}, "reaction_energy_eV": {"rev-vdW-DF2": -0.19, "r²SCAN+rVV10": -0.22, "optB88-vdW": -0.13, "RPBE": -0.01, "range": "0.21 eV, 153% of their mean size (0.09 eV without RPBE)", "signs": "too near zero to tell"}, "rates": {"about": "By transition-state theory, at kT/h over the highest in free energy of the top and the two sides, with no tunnelling, diffusion or count of equivalent paths. Where two fragments meet, a constant is per site, and is to be multiplied by both coverages. The adsorbate's atoms vibrate harmonically on a rigid slab, with imaginary modes and those under 50 cm⁻¹ raised to that, which understates the entropy of what is loosely bound.", "°C": [200, 300, 400], "forward": {"rev-vdW-DF2_zero_point_change_to_the_top_eV": -0.18, "rev-vdW-DF2_prefactor_over_the_top_at_300_°C_per_s": "6.9e+12", "log10_rate_constant_per_s": {"rev-vdW-DF2": [5.7, 7.0, 8.0], "r²SCAN+rVV10": [5.1, 6.5, 7.5], "optB88-vdW": [4.7, 6.2, 7.3], "RPBE": [3.2, 5.0, 6.2], "range": [2.5, 2.0, 1.8], "range_without_RPBE": [1.0, 0.8, 0.7]}}, "backward": {"rev-vdW-DF2_zero_point_change_to_the_top_eV": -0.02, "rev-vdW-DF2_prefactor_over_the_top_at_300_°C_per_s": "8.2e+12", "log10_rate_constant_per_s": {"rev-vdW-DF2": [2.1, 4.1, 5.4], "r²SCAN+rVV10": [1.1, 3.2, 4.7], "optB88-vdW": [1.8, 3.8, 5.2], "RPBE": [1.6, 3.6, 5.0], "range": [1.0, 0.9, 0.7], "range_without_RPBE": [1.0, 0.9, 0.7]}}, "from_the_gas": {"about": "Of an ideal gas that is trapped at every collision, and then either leaves or takes this step, on 15 sites a nm².", "collisions_per_site_and_s_at_10_Pa": [9100.0, 8300.0, 7700.0], "log10_chance_per_collision": {"rev-vdW-DF2": [0.0, 0.0, 0.0], "r²SCAN+rVV10": [0.0, 0.0, 0.0], "optB88-vdW": [0.0, 0.0, 0.0], "RPBE": [-3.1, -3.2, -3.2], "range": [3.1, 3.2, 3.2], "range_without_RPBE": [0.0, 0.0, 0.0]}}}, "in_rev-vdW-DF2": {"apart": {"C6H6*": "C to 2 Mo (×4); C to 1 Mo (×2)", "cyclo[CCHCHCHCHCH]*": "C to 3 Mo; C to 1 Mo (×3); C to 2 Mo (×2); H to 1 Mo", "H*": "H to 2 Mo"}, "along_the_path": {"before": {"eV_against_the_top_on_the_structures_mesh": -0.26, "parting_C9–H10_Å": 1.17, "bonded": "C to 1 Mo (×3); C to 2 Mo (×3); H to 1 Mo (×2)"}, "top": {"eV_against_the_top_on_the_structures_mesh": 0.0, "parting_C9–H10_Å": 1.57, "bonded": "C to 1 Mo (×3); C to 2 Mo (×2); H to 1 Mo (×2); C to 3 Mo"}, "after": {"eV_against_the_top_on_the_structures_mesh": -0.91, "parting_C9–H10_Å": 3.18, "bonded": "C to 1 Mo (×3); C to 2 Mo (×2); H to 1 Mo; C to 3 Mo; H to 3 Mo"}}, "at_the_top": {"bonds_to_the_slab_Å": {"C1–Mo(s)": [2.24], "C3–Mo(s)": [2.46, 2.52], "C5–Mo(s)": [2.2], "C7–Mo(s)": [2.31, 2.47], "H8–Mo(s)": [2.04], "C9–Mo(s)": [2.15, 2.6, 2.63], "H10–Mo(s)": [1.81], "C11–Mo(s)": [2.44]}, "own_bonds_Å": {"C1–C3": 1.44, "C3–C5": 1.46, "C5–C7": 1.49, "C7–H8": 1.15, "C7–C9": 1.49, "C1–C11": 1.42, "C9–C11": 1.45}, "bader_charge_e": -1.43, "bader_charges_e": {"C1": -0.17, "C3": -0.22, "C5": -0.2, "C7": -0.28, "C9": -0.37, "C11": -0.16}, "work_function_eV": {"clean": 4.45, "with_it": 4.02}, "d_band_centre_of_the_bonded_atoms_when_clean_eV": -0.2, "largest_move_of_a_slab_atom_Å": 0.14, "wavenumbers_cm-1": "975i 139 157 197 217 261 322 420 450 520 557 570 599 696 706 800 819 827 893 917 943 1012 1087 1103 1175 1232 1303 1320 1361 1380 1603 2421 3025 3032 3051 3077", "structure_Å": "C1 0.00 0.00 2.16; H2 0.11 -0.82 2.87; C3 -1.24 0.74 2.09; H4 -2.02 0.42 2.78; C5 -1.27 2.13 1.64; H6 -1.77 2.87 2.27; C7 -0.13 2.59 0.80; H8 0.19 3.63 1.15; C9 1.06 1.70 0.65; H10 2.25 2.63 1.08; C11 1.12 0.45 1.39; H12 2.10 -0.01 1.55; Mo(s) -0.63 -0.69 0.11; Mo(s) -2.56 1.27 0.09; Mo(s) -0.52 2.05 -1.41; Mo(s) 0.37 4.50 -0.69; Mo(s) 1.47 0.15 -1.40; Mo(s) 2.48 2.56 -0.71"}}, "notes": ["No barrier was sought between the gas and its adsorbed state."], "run_times": ["a search for a fragment's poses with the learned potential PET-MAD (78 atoms): 1,181 s on 16 vCPUs (Intel Xeon).", "a search for a step's saddles with the learned potential PET-MAD (78 atoms): 412 s on 16 vCPUs (AMD EPYC).", "rev-vdW-DF2 search for a saddle and its ends in our DFT code, with the learned potential PET-MAD choosing the steps, 2 runs (78 atoms): 503 to 2,319 s each on 16 vCPUs (Intel Xeon).", "rev-vdW-DF2 relaxation of a slab in our DFT code (66 atoms): 29 s on 16 vCPUs (AMD EPYC).", "rev-vdW-DF2 single point on a slab in our DFT code, with a search for lower electronic states, 3 runs (66 to 78 atoms): 16 to 832 s each on 16 vCPUs (AMD EPYC, Intel Xeon).", "r²SCAN+rVV10 single point on a slab in our DFT code, with a search for lower electronic states, 2 runs (66 to 78 atoms): 117 to 192 s each on 16 vCPUs (AMD EPYC).", "optB88-vdW single point on a slab in our DFT code, with a search for lower electronic states, 2 runs (66 to 78 atoms): 36 to 139 s each on 16 vCPUs (AMD EPYC, Intel Xeon).", "RPBE single point on a slab in our DFT code, with a search for lower electronic states, 2 runs (66 to 78 atoms): 34 to 101 s each on 16 vCPUs (AMD EPYC, Intel Xeon).", "searches for saddles and their ends with a learned potential, and not DFT (78 atoms): 29 s on one shared H100.", "rev-vdW-DF2 force constants of an adsorbate by finite differences in our DFT code, 2 runs (78 atoms): 605 to 741 s each on 16 vCPUs (AMD EPYC, Intel Xeon)."]}